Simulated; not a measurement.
{"formula": "La5Ir2Sn", "space_group": "I4/mcm", "property": "plasma frequency and Fermi velocity", "method": {"name": "r²SCAN", "program": "The DFT code and BoltzTraP2 26.3.1", "known_error": "In our tests on 28 metals, its plasma frequencies missed the measured ones by 13% in the median and were mostly too high, most of all in the magnets Fe and FeSn, at 1.7 and 2.6 times the measured."}, "notes": ["BoltzTraP2 interpolated the bands from 851 irreducible k-points. The sums over the Fermi surface are at 300 K, without spin–orbit coupling. The plasma frequency is Drude's, unscreened. All electrons are taken to have one mean free path λ, which isn't calculated. Correlations that make electrons heavier are left out.", "These are the figures of the magnetic order that is given, and can change much with that order."], "caution": "The crystal's structure or ground state is in some doubt; see the notes after the results.", "values": {"plasma_frequency_eV": 2.26, "rms_fermi_velocity_1e5_m_per_s": 2.5, "resistivity_times_mean_free_path_1e-16_ohm_m2": 26.9, "lowest_plasma_frequency_eV": 1.51, "highest_plasma_frequency_eV": 2.55, "resistivity_times_mean_free_path_along_best_axis_1e-16_ohm_m2": 21.8, "resistivity_times_mean_free_path_along_worst_axis_1e-16_ohm_m2": 50.8, "spin_polarisation_of_current_percent": 2}, "structure": {"cell": {"a": 8.134, "c": 14.198}, "sites": [["La", "4c", 0, 0, 0], ["La", "16l", 0.1605, 0.6605, 0.1322], ["Ir", "8h", 0.3586, 0.8586, 0], ["Sn", "4a", 0, 0, 0.25]], "relaxed_in": "r²SCAN", "starting_structure": "a calculated one from the Alexandria database"}, "ground_state": {"method": "r²SCAN", "program": "dft", "energy_above_hull_meV_per_atom": 6, "magnetic_order": "ferromagnetic", "kind_of_order_is_decided_in_this_method": false}, "notes_on_the_results": {"notes": ["The plasma frequency is 2.55 eV in the ab plane and 1.51 along c, with a root mean square of 2.26.", "The resistivity times λ is 21.8 × 10⁻¹⁶ Ω m² in the ab plane and 50.8 along c, with a harmonic mean of 26.9.", "The mean plasma frequency is 1.61 eV for the majority spin and 1.58 eV for the minority spin, which add in squares. In these sums the two spins have 0.47 and 0.44 states per eV and atom, with root-mean-square velocities of 2.48 and 2.52 × 10⁵ m/s. With one relaxation time, the current's spin polarisation is 2%, in favour of the majority spin.", "The remaining notes are on the crystal's structure and ground state.", "DFT often gives a metal weak moments that the real one lacks, so this one's may not be real."]}, "run_times": {"this_property": ["r²SCAN single point with band energies, 10 runs (16 atoms, 200 k-points, spin-polarised): from 50 s (bands at 27 k-points) to 3.1 min (bands at 320 k-points) on 16 vCPUs (AMD EPYC), summing to 23 min.", "BoltzTraP2, band interpolation and Boltzmann transport, 5 runs (16 atoms): from 5 s (20 bands, 27 irreducible k-points) to 16 s (20 bands, 851 irreducible k-points) on 4 vCPUs (AMD EPYC), summing to 37 s.", "Together these used 6.2 vCPU-hours."]}}